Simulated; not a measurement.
{"formula": "Tl4PbTe3", "space_group": "I4/mcm", "property": "the gap and the moments in HISS, a hybrid with two range separations", "method": {"name": "a middle-range hybrid, starting from the crystal as relaxed in r²SCAN+rVV10", "program": "dft", "run_in": "HISS", "in_general": "HISS has exact exchange only at middle range (Lucero et al., 2012). Spin–orbit coupling and zero-point motion are left out. Allowing for those, in our tests it usually beat HSE06 in main-group semiconductors above 1.5 eV (tetrahedral ones mostly within 0.3), copper and silver halides, and wide-gap ionic crystals, though there it stays too narrow. Narrower gaps were too wide, and transition-metal oxides' by up to 3 eV. The DFT code gives the levels and the moments, and our own scripts find the band edges among them.", "caveats": ["Spin–orbit coupling, which is left out, may narrow or close this gap. In our tests on 186 insulators with lead, pooled over methods from PBE and r²SCAN to hybrids and G₀W₀, it took 0.3 eV off the gap in the median, and up to 1.4.", "The authors of HISS fitted its three parameters partly to the band gaps of a small set of solids, and this crystal may have been among them."]}, "notes": ["The DFT code calculated the crystal as relaxed in r²SCAN+rVV10, with no atom moved, in HISS, which has exact exchange only at middle range, on PBE: at most 36%, where two electrons are 0.8 Å apart, and none where they meet or are far apart."], "structure": {"cell": {"a": 8.87, "c": 13.137}, "sites": [["Tl", "16l", 0.146, 0.646, 0.1605], ["Pb", "4c", 0, 0, 0], ["Te", "4a", 0, 0, 0.25], ["Te", "8h", 0.3356, 0.8356, 0]], "relaxed_in": "r²SCAN+rVV10", "starting_structure": "a measured one from the Crystallography Open Database"}, "values": {"band_gap_by_HISS_in_eV": 0.44, "excess_of_the_least_direct_gap_over_the_band_gap_by_HISS_in_eV": 0}, "notes_on_the_results": {"notes": ["Band gap (HISS): 0.44 eV, direct, at Γ. Spin–orbit coupling, which is left out, may narrow or close this gap. In our tests on 186 insulators with lead, pooled over methods from PBE and r²SCAN to hybrids and G₀W₀, it took 0.3 eV off the gap in the median, and up to 1.4. r²SCAN+rVV10's own gap is 0.36 eV, and direct."]}, "run_times": {"this_calculation": ["HISS single point with band energies (16 atoms, 3×3×3 k-mesh, bands at 3 k-points): 2.3 min on 16 vCPUs (AMD EPYC)."]}}